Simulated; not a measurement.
{"formula": "HfNI", "space_group": "R-3m", "property": "spin–orbit splittings at the band edges", "method": {"name": "r²SCAN with spin–orbit coupling", "program": "dft", "known_error": "In our tests on 11 semiconductors with no atom heavier than tellurium, r²SCAN's split-off energies were typically 5% under the measured ones (in Carrier and Wei, arXiv:cond-mat/0403409), while its gaps are usually too narrow, and its spin splittings have had only one test against measurement (Sakano et al., arXiv:1205.3005)."}, "notes": ["The bands, and so the gap, were made self-consistent with spin–orbit coupling, with no atom moved.", "The crystal has an inversion, which with time reversal keeps every level twofold, so no band's spins are split.", "Coordinates of k are in the reciprocal axes of the conventional cell.", "The remaining notes are on the crystal's structure and ground state.", "A real form can lie above another if it is made at high pressure or temperature. DFT can also misrank two forms, as r²SCAN puts rutile above anatase, and hcp Co above bcc.", "The gap in r²SCAN+rVV10 is typically 20 to 30% too narrow, by our tests.", "With spin–orbit coupling a gap in r²SCAN+rVV10 is usually too narrow, so it needn't be nearer the real one than the gap without."], "caution": "The crystal's structure or ground state is in some doubt; see the notes after the results.", "values": {"r²SCAN_gap_without_the_coupling_eV": 1.24, "r²SCAN_gap_with_the_coupling_eV": 0.84, "valence_top_at": "zone-boundary point k = (0, 0, 1.5)", "conduction_bottom_at": "near k = (0.32, 0.33, 0.03)", "valence_spin_splitting_meV": 0, "valence_spin_splitting_coefficient_α_eV_Å": 0, "conduction_spin_splitting_meV": 0, "conduction_spin_splitting_coefficient_α_eV_Å": 0}, "structure": {"cell": {"a": 3.688, "c": 31.475}, "sites": [["Hf", "6c", 0, 0, 0.2068], ["N", "6c", 0, 0, 0.1392], ["I", "6c", 0, 0, 0.3901]], "relaxed_in": "r²SCAN+rVV10", "starting_structure": "a calculated one from the Materials Project"}, "ground_state": {"method": "r²SCAN+rVV10", "program": "dft", "energy_above_hull_meV_per_atom": 40, "magnetic_order": "none"}, "notes_on_the_results": {"notes": ["Without the coupling, neither edge is a threefold level that lies clear of the other bands, so no split-off energy is given.", "The remaining notes are on the crystal's structure and ground state.", "The crystal lies 40 meV per atom above another structure of this formula, one built by analogy with a form of ZrNI, in space group Pmmn."]}, "run_times": {"this_property": ["r²SCAN single point, 2 runs (6 atoms): 10 s (100 k-points) and 11 s (432 k-points) on 4 vCPUs (AMD EPYC).", "r²SCAN single point with band energies, 3 runs (6 atoms, 100 k-points): from 6 s (bands at 19 k-points) to 10 s (bands at 61 k-points) on 4 vCPUs (AMD EPYC), summing to 24 s.", "r²SCAN+SOC single point with band energies (6 atoms, 100 k-points, with a search for the band edges over many further k-points): 8 s on 16 vCPUs (AMD EPYC).", "Together these used 5.1 vCPU-minutes."]}}